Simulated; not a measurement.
{"formula": "Al3BC3", "space_group": "P6_3cm", "property": "self-trapping of a carrier as a small polaron", "of": {"carrier": "hole"}, "method": {"name": "r²SCAN supercell at one k-point, searched from several distortions in PBEsol, with the carrier's self-interaction avoided by taking its energy from an orbital of the distorted, neutral cell and its forces from a run with a twentieth of it", "program": "VASP 6.6.1, with our DFT code for the permittivities", "known_error": "In 34 cases in oxides and halides, of which only three were free holes, it agreed with measurement on whether a carrier traps itself."}, "notes": ["The supercell has 126 atoms, and its images lie 10.2 Å apart. In that cell, at one mean-value k-point, away from Γ, VASP relaxed three starting distortions with PBEsol, in which none bound the hole, and then the likeliest of them with r²SCAN. In r²SCAN, at that k-point, the undistorted cell's highest filled orbital is 93% on C and 7% on Al, counting only what lies within spheres about the atoms.", "Only a few of the crystal's bonds and sites were distorted, so a trap elsewhere isn't ruled out.", "The remaining notes are on the crystal's structure and ground state.", "The gap in r²SCAN is typically 20 to 30% too narrow, by our tests."], "caution": "Some of these results are doubtful; see the notes after them.", "values": {"trapping_energy_eV": 0.0}, "structure": {"cell": {"a": 5.901, "c": 15.854}, "sites": [["Al", "2a", 0, 0, 0], ["Al", "4b", "1/3", "2/3", 0.0288], ["Al", "6c", 0.3201, 0, 0.1442], ["Al", "6c", 0.3474, 0, 0.8894], ["B", "2a", 0, 0, 0.2767], ["B", "4b", "1/3", "2/3", 0.2608], ["C", "2a", 0, 0, 0.186], ["C", "2a", 0, 0, 0.3665], ["C", "4b", "1/3", "2/3", 0.1702], ["C", "4b", "1/3", "2/3", 0.3512], ["C", "6c", 0.3331, 0, 0.0169]], "relaxed_in": "r²SCAN", "starting_structure": "a calculated one from the Alexandria database"}, "ground_state": {"method": "r²SCAN", "program": "our DFT code", "energy_above_hull_meV_per_atom": 0, "magnetic_order": "none"}, "notes_on_the_results": {"notes": ["No self-trapped hole was found. From the likeliest starting structure it spread too far to count as localised in both functionals, even when the forces that it exerts on the atoms were artificially increased. So the trapping energy is given as 0. A large polaron, wider than the cell, isn't ruled out.", "A starting distortion around a single atom was calculated for C, and for no other element. A lower state may have been missed, since the starting structures covered three of the five sites of C."]}, "run_times": {"this_property": ["Our DFT code, r²SCAN single point (42 atoms, 32 k-points): 20 s on 4 vCPUs (Intel Xeon).", "Our DFT code, r²SCAN DFPT Γ-point phonons, permittivity and Born charges with their ground state (42 atoms, 50 k-points, further k-points of its own for the field's response): 4.0 min on 16 vCPUs (Intel Xeon).", "pydefect, finite-size charge corrections, 4 runs: 4 to 7 s each on 4 vCPUs (AMD EPYC), summing to 19 s."]}}